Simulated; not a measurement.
{"formula": "BaFe2Al3", "space_group": "Cmcm", "property": "magnetocrystalline anisotropy and orbital moments", "method": {"name": "r²SCAN with spin–orbit coupling, in the projected form, by second variation, summed by tetrahedra, without the spins' canting", "program": "dft", "known_error": "On 20 ferromagnetic metals in our tests, given their measured structures and orders, it had the measured easy direction for 16 and the anisotropy constant within a factor of two for 10, but another order can reverse its sign. r²SCAN has no unique form for spins that can tilt. On 60 random magnets with small cells, in the DFT code but with smearing, older PAW data and coarser k-meshes, the spin–orbit part in its multicollinear form, which we trust less, differed from the projected form's by a median of 21%, and had the other sign for 6."}, "notes": ["The anisotropy is for 0 K, and includes the dipolar energy. We haven't tested the orbital moments against measurements.", "The remaining notes are on the crystal's structure and ground state.", "r²SCAN puts the magnetic metals Cr, Fe and Co too low in energy beside many of their compounds, so one that has been made can seem unstable, most of all where that element is among its competing phases.", "r²SCAN can give a metal moments that are too large, or that the real one lacks, and can choose the wrong order."], "structure": {"cell": {"a": 10.969, "b": 8.341, "c": 5.117}, "sites": [["Ba", "4c", 0, 0.1502, 0.25], ["Fe", "8e", 0.3022, 0, 0], ["Al", "4c", 0, 0.559, 0.25], ["Al", "8g", 0.2082, 0.7659, 0.25]], "relaxed_in": "r²SCAN", "starting_structure": "a calculated one from the Alexandria database"}, "values": {"anisotropy_constant_MJ_per_m3": 0.19, "anisotropy_energy_meV_per_magnetic_atom": 0.07, "easy_axis": "a", "hard_axis": "c", "direction_is_clear_of_the_k_point_error": true, "orbital_moments_μB": {"spins along a": {"Fe": 0.06}, "spins along b": {"Fe": 0.064}}}, "ground_state": {"method": "r²SCAN", "program": "dft", "energy_above_hull_meV_per_atom": 71, "magnetic_order": "antiferromagnetic"}, "notes_on_the_results": {"notes": ["In the calculated order, spins are parallel out to 2.56 Å, and opposed in all of the Fe–Fe pairs at 4.33 Å and in all at 5.03 Å. The real crystal's pattern can be another.", "Spin–orbit coupling is added to the collinear state by second variation. In r²SCAN the spin moments within atomic spheres are Fe ±2.59 μB.", "The easiest direction is a. Spins along b cost 0.070 meV per magnetic atom more, and along c, the hardest, 0.143. The barrier between the first two is K = 0.192 MJ/m³, to within about 0.043 from the k-points and how they are summed.", "In meV per magnetic atom, the energy along b less that along a is made of +0.065 from spin–orbit coupling in second variation with smearing, −0.002 from removing the smearing and +0.008 from the dipolar fields between the atoms (without a sample's shape). Half the change in each element's spin–orbit energy is Ba +0.013, Fe +0.047, Al +0.004. That splits what two elements cause together equally between them, and would add up to the first part if second order were exact.", "Orbital moments are means over a site's atoms, projected on orthogonalised (Löwdin) atomic orbitals, in second variation, and positive where parallel to the atom's spin.", "The dipolar part is summed over the spin density of the run without spin–orbit coupling. It leaves out each atom's field on itself, taking an atom to be all the points that lie nearest to it.", "In its projected form, r²SCAN sees the spin density only along the direction that is being tested, so a tilt of the spins away from that direction has no exchange field. Symmetry lets the spins cant when they lie along some of these directions. The projected form leaves out the energy of that canting, which can exceed the whole anisotropy, and reverse its sign.", "The finest k-mesh has 5,832 points. The directions' energies are summed on it by tetrahedra, which have no smearing but converge more slowly with the k-mesh. The density, the spin and orbital moments and the elements' shares have a Gaussian smearing of 0.1 eV. The PAW data and the cutoff, of 561 eV, are the defaults of the DFT code."]}, "run_times": {"this_property": ["r²SCAN single point (12 atoms, 216 k-points, spin-polarised): 79 s on 4 vCPUs (Intel Xeon).", "NumPy and SciPy, dipolar sum over the spin density: 10 s on 4 vCPUs (Intel Xeon).", "r²SCAN single point with force-theorem magnetic anisotropy, continued from the converged state, 2 runs (12 atoms, 216 k-points, spin-polarised): 8.2 min (1,728-point k-mesh for the non-self-consistent bands) and 26 min (5,832-point k-mesh for the non-self-consistent bands) on 4 vCPUs (Intel Xeon).", "Together these used 2.4 vCPU-hours."]}}